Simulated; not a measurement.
{"formula": "Ba2AgCo3F12", "space_group": "C2/m", "property": "phonon spectrum", "method": {"name": "harmonic phonons by finite displacements in r²SCAN+U", "program": "Our DFT code for the forces and phonopy 4.13 for the interpolation, with our own scripts for the force constants and sums", "known_error": "In our tests of r²SCAN, 11 of 136 crystals with a measured structure had an imaginary mode, and in 7 crystals whose lowest mode was at 20i to 73i cm⁻¹, VASP's lay within 9 cm⁻¹ of it."}, "notes": ["The force constants are from frozen waves at 6 distinct wavevectors, on a superlattice that is at least 13 Å across.", "The LO–TO splitting is from Born charges and ε∞ found by perturbation theory in our DFT code with PBEsol+U, on the crystal as relaxed in PBEsol+U, with a U of 3.32 eV on Co, so the longitudinal modes and the highest frequency are less sure than the rest.", "The optical frequencies at Γ are without the shift of the longitudinal modes.", "The zone's boundary is listed only where a wave doubles the cell.", "The forces are those of its calculated ferrimagnetic order at 0 K.", "The dispersion's lines are in the reciprocal axes of the conventional cell, and run from Γ up to the wave that doubles the primitive cell. A point with * is interpolated, which is least sure for the lowest branches, and can make a real mode imaginary. At ζ = 0 the longitudinal modes have their shift for that direction.", "A negative frequency is an imaginary one.", "Wavevectors q are in the reciprocal axes of the conventional cell.", "The remaining notes are on the crystal's structure and ground state.", "In our tests on five chlorides and bromides, the gap in r²SCAN with a U was up to 1.5 eV too narrow. We have tested no fluoride, whose gap may be several eV too narrow.", "r²SCAN+U can choose the wrong magnetic order, or give one to a crystal that really has none.", "With a U, an order of the d orbitals can distort a crystal far more than it really does."], "caution": "Some of these results are doubtful; see the notes after them.", "structure": {"cell": {"a": 12.172, "b": 7.33, "c": 6.726, "beta": 122.23}, "sites": [["Ag", "2a", 0, 0, 0], ["Ba", "4i", 0.3675, 0, 0.1563], ["Co", "2c", 0, 0, 0.5], ["Co", "4f", 0.25, 0.25, 0.5], ["F", "4i", 0.1578, 0, 0.7674], ["F", "4i", 0.3325, 0, 0.5492], ["F", "8j", 0.0534, 0.1959, 0.3715], ["F", "8j", 0.1883, 0.2183, 0.1546]], "relaxed_in": "r²SCAN+U (U = 2.3 eV on Co)", "starting_structure": "a calculated one from the Alexandria database"}, "values": {"has_imaginary_modes": null, "highest_frequency_cm-1": 674, "optical_frequencies_at_gamma_cm-1": [61, 64, 71, 79, 79, 80, 89, 95, 96, 98, 104, 115, 119, 124, 128, 138, 141, 153, 165, 167, 168, 185, 197, 207, 210, 210, 221, 231, 242, 242, 251, 261, 262, 273, 279, 299, 305, 310, 320, 341, 350, 355, 356, 357, 420, 449, 459, 490, 494, 601, 638], "highest_longitudinal_frequency_at_gamma_cm-1": 674, "frequencies_at_zone_boundary_cm-1": {"q = (1, 0, 1/2)": [-11, 37, 48, 48, 57, 63, 71, 84, 86, 86, 91, 98, 99, 101, 119, 123, 125, 137, 147, 148, 160, 175, 176, 180, 196, 197, 200, 201, 213, 233, 236, 237, 245, 260, 262, 265, 274, 285, 291, 292, 306, 308, 350, 354, 357, 388, 394, 398, 449, 470, 493, 518, 602, 639], "q = (1/2, 1/2, 0)": [32, 43, 50, 60, 61, 75, 78, 80, 81, 86, 94, 95, 100, 103, 108, 119, 134, 137, 140, 144, 158, 160, 170, 179, 189, 198, 201, 212, 227, 228, 242, 242, 245, 261, 262, 265, 279, 279, 298, 299, 309, 314, 331, 346, 355, 367, 402, 404, 430, 474, 493, 519, 603, 651], "q = (0, 0, 1/2)": [36, 48, 54, 54, 68, 77, 78, 81, 84, 89, 93, 93, 96, 105, 106, 116, 125, 137, 139, 140, 150, 165, 168, 178, 189, 195, 207, 210, 215, 226, 236, 237, 248, 253, 255, 270, 274, 286, 290, 302, 311, 331, 342, 353, 358, 362, 397, 421, 454, 465, 489, 495, 605, 659], "q = (1/2, 1/2, 1/2)": [42, 46, 55, 57, 59, 67, 77, 79, 79, 88, 98, 99, 103, 104, 108, 114, 125, 133, 134, 140, 159, 165, 173, 176, 191, 205, 208, 217, 217, 228, 229, 249, 251, 255, 259, 269, 269, 284, 287, 298, 299, 325, 337, 344, 371, 373, 401, 406, 434, 472, 492, 519, 603, 646], "q = (1, 0, 0)": [43, 48, 52, 63, 65, 66, 68, 68, 80, 91, 96, 97, 99, 102, 114, 118, 121, 132, 140, 145, 169, 170, 174, 176, 192, 206, 207, 210, 210, 231, 235, 245, 250, 250, 256, 261, 276, 282, 298, 298, 310, 321, 339, 350, 353, 381, 387, 396, 452, 469, 482, 520, 607, 653]}, "dispersion_cm-1": {"(ζ, 0, 0)": {"ζ = 0": [0, 0, 0, 61, 64, 71, 79, 79, 80, 89, 96, 98, 99, 113, 115, 119, 124, 128, 141, 141, 153, 165, 167, 169, 185, 207, 210, 210, 217, 221, 241, 242, 242, 251, 261, 262, 279, 279, 299, 305, 310, 320, 350, 355, 356, 357, 375, 420, 449, 466, 490, 494, 601, 666], "ζ = 1/2*": [33, 36, 50, 61, 62, 68, 70, 74, 77, 91, 92, 97, 101, 103, 111, 122, 125, 134, 141, 146, 160, 160, 170, 179, 188, 200, 204, 211, 222, 223, 235, 246, 247, 252, 253, 267, 274, 288, 295, 295, 315, 323, 346, 351, 354, 368, 379, 413, 447, 474, 476, 512, 604, 660], "ζ = 1": [43, 48, 52, 63, 65, 66, 68, 68, 80, 91, 96, 97, 99, 102, 114, 118, 121, 132, 140, 145, 169, 170, 174, 176, 192, 206, 207, 210, 210, 231, 235, 245, 250, 250, 256, 261, 276, 282, 298, 298, 310, 321, 339, 350, 353, 381, 387, 396, 452, 469, 482, 520, 607, 653]}, "(0, ζ, 0)": {"ζ = 0": [0, 0, 0, 64, 71, 71, 79, 80, 89, 92, 95, 96, 98, 104, 115, 124, 124, 128, 138, 144, 158, 165, 168, 181, 185, 197, 207, 210, 221, 228, 231, 242, 248, 251, 262, 273, 275, 279, 299, 305, 310, 321, 341, 350, 356, 356, 357, 449, 459, 473, 494, 496, 601, 638], "ζ = 1/2*": [36, 50, 50, 59, 62, 72, 74, 76, 84, 85, 91, 97, 99, 102, 110, 123, 125, 140, 144, 145, 153, 160, 176, 178, 183, 200, 207, 216, 227, 232, 236, 241, 253, 257, 263, 265, 274, 281, 298, 299, 310, 311, 332, 347, 349, 369, 399, 415, 426, 475, 508, 511, 604, 645], "ζ = 1": [43, 48, 52, 63, 65, 66, 68, 68, 80, 91, 96, 97, 99, 102, 114, 118, 121, 132, 140, 145, 169, 170, 174, 176, 192, 206, 207, 210, 210, 231, 235, 245, 250, 250, 256, 261, 276, 282, 298, 298, 310, 321, 339, 350, 353, 381, 387, 396, 452, 469, 482, 520, 607, 653]}, "(0, 0, ζ)": {"ζ = 0": [0, 0, 0, 61, 64, 71, 79, 80, 80, 89, 95, 96, 98, 115, 116, 119, 124, 137, 141, 151, 153, 165, 167, 179, 185, 197, 207, 210, 210, 223, 232, 242, 242, 251, 261, 262, 276, 279, 299, 305, 313, 320, 344, 355, 356, 357, 398, 420, 449, 463, 490, 494, 601, 670], "ζ = 1/4*": [23, 31, 57, 60, 63, 75, 76, 81, 82, 87, 94, 94, 101, 105, 113, 113, 119, 137, 143, 147, 148, 167, 172, 174, 186, 197, 206, 209, 215, 224, 235, 240, 242, 254, 255, 269, 276, 281, 293, 297, 317, 329, 343, 353, 358, 359, 397, 420, 452, 464, 489, 494, 603, 665], "ζ = 1/2": [36, 48, 54, 54, 68, 77, 78, 81, 84, 89, 93, 93, 96, 105, 106, 116, 125, 137, 139, 140, 150, 165, 168, 178, 189, 195, 207, 210, 215, 226, 236, 237, 248, 253, 255, 270, 274, 286, 290, 302, 311, 331, 342, 353, 358, 362, 397, 421, 454, 465, 489, 495, 605, 659]}}, "density_of_states": {"bin_width_cm-1": 40, "percent_of_modes": [2, 12, 15, 10, 9, 10, 11, 8, 6, 4, 3, 3, 4, 0, 0, 2, 2], "percent_imaginary": "<0.1"}, "mean_frequency_cm-1": null, "zero_point_energy_meV_per_atom": null, "vibrational_entropy_J_per_K_mol_atoms": null, "isochoric_heat_capacity_J_per_K_mol_atoms": null}, "ground_state": {"method": "r²SCAN+U", "program": "our DFT code", "energy_above_hull_meV_per_atom": 51, "magnetic_order": "ferrimagnetic", "kind_of_order_is_decided_in_this_method": false}, "notes_on_the_results": {"notes": ["It isn't settled whether any mode is imaginary. The lowest calculated mode is 11i cm⁻¹ at q = (1, 0, 1/2). That mode's stiffness is within the calculation's noise of zero. It has 65% of its kinetic energy on F, 16% on Ba and 13% on Co. F moves furthest.", "The sums over the modes don't count as values, since they need every mode to be real, which is in doubt. With every imaginary mode taken as a real one of the same size, the sums over the zone give a mean frequency of 230 cm⁻¹, a zero-point energy of 42.7 meV per atom, and at 298 K an entropy of 29.7 and a heat capacity of 22.0 J/(K·mol of atoms). The lowest gap in the spectrum runs from 521 to 601 cm⁻¹.", "Its d or f orbitals are ordered, and how its modes split depends on which of their states the search found.", "The remaining notes are on the crystal's structure and ground state.", "The crystal's relaxation moved far from the starting structure.", "The crystal's relaxation began in space group R-3m with 18 atoms in the primitive cell, and didn't keep that symmetry.", "The magnetic order is undecided, since the lowest states are too close to rank with confidence."]}, "run_times": {"this_property": ["Our DFT code, r²SCAN+U single point, 146 runs (spin-polarised): from 38 s (18 atoms, 6×6×6 k-mesh) to 8.3 min (36 atoms, 108 k-points) on 16 vCPUs, summing to 8.3 h.", "Our DFT code, PBEsol+U single point, 4 runs (18 atoms, spin-polarised): from 11 s (24 k-points, light settings) to 44 s (48 k-points) on 4 vCPUs (Intel Xeon), summing to 89 s.", "Our DFT code, PBEsol+U single point, 2 runs (18 atoms, spin-polarised): 16 s (192 k-points) and 31 s (162 k-points) on 16 vCPUs (Intel Xeon).", "Our DFT code, PBEsol+U search for the lowest filling of the orbitals, 2 runs (18 atoms, 12 k-points, spin-polarised, light settings): 18 s to 2.9 min each on 4 vCPUs (Intel Xeon).", "Our DFT code, PBEsol+U relaxation (18 atoms, 72 k-points, spin-polarised, 6 steps): 24 s on 16 vCPUs (Intel Xeon).", "Our DFT code, PBEsol+U single point with band energies, 2 runs (18 atoms, 162 k-points, spin-polarised): 22 s (bands at 5 k-points) and 41 s (bands at 141 k-points) on 16 vCPUs (Intel Xeon).", "Our DFT code, PBEsol+U DFPT permittivity and Born charges with their ground state (18 atoms, 162 k-points, further k-points of its own for the field's response, spin-polarised): 11 min on 16 vCPUs (Intel Xeon).", "phonopy, phonon spectrum and thermal properties from given force constants (18 atoms): 14 s on 4 vCPUs (Intel Xeon).", "phonopy, phonon density of states from given force constants (18 atoms): 5 s on 4 vCPUs (Intel Xeon).", "phonopy, phonon dispersion from given force constants (18 atoms): 2 s on 4 vCPUs (Intel Xeon).", "Together these used 136 vCPU-hours."]}}